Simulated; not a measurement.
{"formula": "CsNa2SbO4", "space_group": "I-42m", "property": "refractive index and optical absorption", "method": {"name": "r²SCAN by independent particles, moved to HSE06's gap, without excitons, local fields, phonons or spin–orbit coupling", "program": "dft", "known_error": "In our tests on 54 crystals with direct gaps over 1.2 eV, it missed the refractive index measured below the gap by 3% on average, while Abbe numbers were about a quarter too high, and absorption near the edge was often only half the measured."}, "notes": ["If p, d or f levels of Sb form a band edge, spin–orbit coupling mixes them, which can brighten a weak or forbidden transition, though not one that parity forbids, and can shrink the spread between polarisations.", "The remaining notes are on the crystal's structure and ground state.", "The gap in r²SCAN is typically 20 to 30% too narrow, by our tests."], "caution": "Some of these results are doubtful; see the notes after them.", "values": {"refractive_index_at_long_wavelengths": 1.68, "electronic_permittivity": 2.84, "refractive_index_at_589_nm": 1.71, "refractive_index_at_589_nm_by_polarisation": {"across c": 1.71, "along c": 1.72}, "birefringence_at_long_wavelengths": 0.01, "birefringence_at_589_nm": 0.011, "abbe_number": 32, "onset_of_direct_absorption_at_1_per_μm_eV": 4.44, "onset_above_band_gap_eV": 0.18, "onset_of_direct_absorption_at_10_per_μm_eV": 5.03, "direct_absorption_at_589_nm_per_μm": 0, "efficiency_of_an_ideal_solar_cell_0.5_μm_thick_by_direct_absorption_percent": 0.0}, "structure": {"cell": {"a": 6.032, "c": 7.985}, "sites": [["Cs", "2a", 0, 0, 0], ["Na", "4d", 0, 0.5, 0.25], ["Sb", "2b", 0, 0, 0.5], ["O", "8i", 0.1794, 0.1794, 0.3615]], "relaxed_in": "r²SCAN", "starting_structure": "a calculated one from the Alexandria database"}, "ground_state": {"method": "r²SCAN", "program": "dft", "energy_above_hull_meV_per_atom": 75, "magnetic_order": "none"}, "notes_on_the_results": {"notes": ["Every transition is moved up by 1.09 eV, which makes the least direct gap 4.26 eV, as in HSE06. That is also its band gap.", "The transition across r²SCAN's least direct gap, at Γ, is weak: its Kane energy 2|p|²/m is 0.68 eV, as a mean over polarisations (1.0 across c and 0.00 along c). That is summed over the 2 transitions within about 0.03 eV of the lowest. The first transition at that point whose mean Kane energy is 1 eV or more lies 0.30 eV higher.", "Some polarisation reaches 1 per μm at 4.34 eV, and at 4.56 eV all of them do, a spread of 0.23 eV. By axis, it is first reached at 4.34 eV across c and 4.56 eV along c.", "Up to 11 eV, the mean ε₂, smoothed by 0.1 eV, has peaks of 2.9 at 6.4 eV and 3.1 at 8.7 eV.", "Spin–orbit coupling, which is left out, narrows the least direct gap by 0.06 eV, and may move the onsets by as much.", "The onsets share the error of HSE06's gap. In our tests on crystals other than halides to which it gave 4 to 6 eV, HSE06 missed 14 measured band gaps by 0.4 eV on average, nearly always too narrow, and 28 edges of absorption by as much, either way."]}, "run_times": {"this_property": ["HSE06 single point with band energies (8 atoms, 45 k-points, bands at 5 k-points): 20 s on 16 vCPUs (Intel Xeon).", "r²SCAN single point with independent-particle optics (8 atoms, 5×5×5 k-mesh, 63 bands, k·p interpolation between the k-points): 31 s on 4 vCPUs (Intel Xeon).", "r²SCAN single point with independent-particle optics (8 atoms, 5×5×5 k-mesh, 1 k-point for the optics, 15 empty bands): 12 s on 4 vCPUs (Intel Xeon).", "Together these used 8.2 vCPU-minutes."]}}